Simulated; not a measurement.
{"formula": "ZrSeS2", "space_group": "P2_1/m", "property": "surface energy and band edges", "of": {"face": "(1 0 2)", "termination": "half a plane of S, with half a plane of S at 1.23 Å, Zr at 1.84 Å, half a plane of S at 3.24 Å, Se at 3.45 Å, Se at 4.22 Å, half a plane of S at 4.47 Å and Zr at 5.08 Å beneath it as cut"}, "method": {"name": "r²SCAN+rVV10 on a slab, with HSE06 for the band edges that are marked so", "program": "dft", "known_error": "In our tests on ten faces, ionisation energies were on average 0.4 eV off in HSE06 and 0.8 in r²SCAN, and up to 1.1 and 1.7 too low (MgO), and seven faces' affinities 0.3 and 0.4 eV off on average, and up to 0.9 and 1.2; the surface energy is untested."}, "notes": ["Layers, chains or molecules can stay where the learned potential left them, with forces under the limit, so the outer atoms' moves are unsure.", "The cut isn't flat, but goes round some atoms.", "The cut breaks 3.6 Zr–Se (2.84 Å) bonds per nm², for the two new faces together.", "The slab is bare and stoichiometric. A learned potential (PET-OMat) chose its cut and starting positions, from which r²SCAN+rVV10 relaxed it, with its middle held. A reconstruction may have been missed."], "caution": "The crystal's structure or ground state is in some doubt; see the notes after the results.", "structure": {"cell": {"a": 5.345, "b": 3.687, "c": 9.122, "beta": 97.41}, "sites": [["Zr", "2e", 0.2139, 0.25, 0.3357], ["Se", "2e", 0.7367, 0.25, 0.4409], ["S", "2e", 0.0201, 0.25, 0.8316], ["S", "2e", 0.6325, 0.25, 0.8355]], "relaxed_in": "r²SCAN+rVV10", "starting_structure": "a calculated one from the Open Quantum Materials Database", "slab": {"atoms": 48, "thickness_A": 19.4, "surface_cell": {"a": 3.69, "b": 14.92, "gamma": 90.0}}}, "values": {"surface_energy_J_per_m2": 0.38, "ionisation_energy_eV": 5.41, "electron_affinity_eV": 4.53, "ionisation_energy_hse06_eV": 5.61, "electron_affinity_hse06_eV": 4.33, "gap_at_face_eV": 0.87, "tensile_surface_stress_averaged_over_directions_N_per_m": 0.3, "outer_atoms_move_out_from_slab_middle_A": {"S": -0.24}}, "ground_state": {"method": "r²SCAN+rVV10", "program": "dft", "energy_above_hull_meV_per_atom": 54, "magnetic_order": "none"}, "notes_on_the_results": {"notes": ["Another cut of this face gives 0.35 J/m².", "The remaining notes are on the crystal's structure and ground state.", "The crystal lies 54 meV per atom above another structure of this formula, one from our own calculations in space group P2_1/m too but with its atoms arranged differently.", "At its size, the gap in r²SCAN+rVV10 is typically 20 to 40% too narrow, by our tests, and can be under half the real one."]}, "run_times": {"this_property": ["The learned potential PET-OMat, first guess at the structure, which DFT may not use (8 atoms): 10 s on 4 vCPUs (Intel Xeon).", "The learned potential PET-OMat, screening and relaxations of candidate slabs, 3 runs (at most 128 atoms): from 70 s (1 face) to 1.9 min (13 faces) on 16 vCPUs, summing to 4.3 min.", "r²SCAN+rVV10 relaxation in a fixed cell (16 atoms, 30 k-points, cell with vacuum, 4 steps): 24 s on 4 vCPUs (Intel Xeon).", "r²SCAN+rVV10 relaxation in a fixed cell, 9 runs (cell with vacuum): from 20 s (24 atoms, 30 k-points, 2 steps) to 55 s (48 atoms, 12 k-points, 5 steps) on 16 vCPUs (Intel Xeon), summing to 5.9 min.", "r²SCAN+rVV10 single point, 6 runs: from 15 s (8 atoms, 192 k-points) to 43 s (24 atoms, 10 k-points, cell with vacuum) on 4 vCPUs (Intel Xeon), summing to 2.3 min.", "r²SCAN+rVV10 single point, 12 runs (cell with vacuum): from 18 s (24 atoms, 24 k-points) to 70 s (40 atoms, 24 k-points) on 16 vCPUs (Intel Xeon), summing to 6.9 min.", "r²SCAN+rVV10 single point with band energies, 5 runs (cell with vacuum): from 30 s (24 atoms, 48 k-points, bands at 33 k-points) to 2.3 min (48 atoms, 16 k-points, bands at 21 k-points) on 16 vCPUs, summing to 6.7 min.", "r²SCAN+rVV10 single point with band energies, 2 runs (8 atoms, bands at 1 k-point): 8 s (80 k-points) and 10 s (120 k-points) on 4 vCPUs (Intel Xeon).", "HSE06 single point with band energies (8 atoms, 80 k-points, bands at 3 k-points): 24 s on 16 vCPUs (AMD EPYC).", "HSE06 single point, 5 runs (cell with vacuum): from 31 s (16 atoms, 15 k-points) to 2.7 min (32 atoms, 10 k-points) on 16 vCPUs (Intel Xeon), summing to 9.7 min.", "Together these used 9.2 vCPU-hours.", "These runs were for 5 cuts of its faces together."]}}